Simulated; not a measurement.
{"formula": "C15H18Cl2O", "space_group": "C2", "property": "relaxed structure and formation energy", "method": {"name": "r²SCAN+rVV10", "program": "dft", "known_error": "On molecular and organic crystals with hydrogen in our tests, none with a Hubbard U, it put 14 formation energies 0.1 eV per atom below their measured enthalpies, and made volumes 5% too small, on average. Its competing phases and elements may have used any of our builds. Put on one zero, their energies agreed within 0.13 meV per atom in nine of ten, but about one magnetic run in fifty ended in another state."}, "notes": ["The hull is built from a list of measured and predicted phases of these elements, in the same method. Most of those were relaxed by a learned potential and then loosely by DFT, which in a few left the potential's cell as it was.", "The formation energy leaves out zero-point energy, which matters with so much hydrogen.", "The cohesive energy is relative to free atoms, and not to free molecules.", "An organic compound can lie far above the hull and still keep, since its bonds change only over high barriers.", "The groups are judged by their atoms' distances, and leave out bonds to metals.", "A label such as C1 counts that element's sites, in the structure's order.", "The formation energy is relative to graphite, H₂ molecules, O₂ molecules and Cl₂ molecules.", "Our list of phases has no other structure of this formula, so none was compared.", "In a crystal of molecules, the gap in r²SCAN+rVV10 was typically 35 to 45% narrower than by G₀W₀ in our tests."], "values": {"formation_energy_eV_per_atom": -0.139, "energy_above_hull_meV_per_atom": 156, "cohesive_energy_eV_per_atom": 4.67, "band_gap_eV": 4.26, "gap_is_direct": false, "least_direct_gap_eV": 4.28, "density_g_per_cm3": 1.38, "volume_Å3_per_atom": 9.52, "magnetic_order": "none", "covalent_groups_of_non_metals_per_formula_unit": {"C15H18Cl2O": 1}, "dimensions_of_bonding": 0, "is_polar": true, "nearest_neighbours_Å": {"C–H": 1.08, "C–O": 1.33, "C–C": 1.34, "C–Cl": 1.74}, "neighbours": {"C1, C2, C4, C5 and C7": "1 H at 1.08 to 1.09 Å and 2 C at 1.39 to 1.40 Å (C–C–C 120 to 121°)", "C3": "3 H at 1.09 Å and 1 C at 1.48 Å", "C6": "2 C at 1.34 and 1.48 Å (128° apart) and 1 Cl at 1.74 Å", "C8": "3 C (2 at 1.40 and 1 at 1.51 Å)", "C9, C11, C13 and C14": "2 H at 1.09 to 1.10 Å (106 to 107° apart) and 2 C at 1.52 to 1.54 Å (C–C–C 110 to 111°)", "C10": "1 O at 1.33 Å, 1 C at 1.34 Å (O–C–C 125°) and 1 Cl at 1.76 Å", "C12": "1 H at 1.10 Å and 3 C (1 at 1.51, 1 at 1.52 and 1 at 1.54 Å)", "C15": "1 H at 1.10 Å, 1 O at 1.46 Å and 2 C at 1.52 Å", "H1, H2, H3, H4, H5, H6, H7, H8, H9, H10, H11, H12, H13, H14, H15, H16, H17 and H18": "1 C at 1.08 to 1.10 Å", "O": "2 C at 1.33 and 1.46 Å (118° apart)", "Cl1 and Cl2": "1 C at 1.74 to 1.76 Å"}, "lowest_mixture_of_other_formulas": [{"formula": "CH4", "space_group": "I-43m", "share_of_atoms": 0.486, "formation_energy_eV_per_atom": -0.258, "structure_is_from": "the Materials Project"}, {"formula": "C", "share_of_atoms": 0.319}, {"formula": "(H3O)Cl", "space_group": "R3m", "share_of_atoms": 0.139, "formation_energy_eV_per_atom": -0.969, "structure_is_from": "the Materials Project"}, {"formula": "HCl", "space_group": "Cmc2_1", "share_of_atoms": 0.056, "formation_energy_eV_per_atom": -0.632, "structure_is_from": "the Materials Project"}], "energy_above_that_mixture_meV_per_atom": 156}, "structure": {"cell": {"a": 18.097, "b": 7.14, "c": 10.613, "beta": 91.2}, "sites": [["C", "4c", 0.0236, 0.0022, 0.2053], ["C", "4c", 0.0255, 0.938, 0.3291], ["C", "4c", 0.0419, 0.5, 0.8485], ["C", "4c", 0.0732, 0.9304, 0.1195], ["C", "4c", 0.0773, 0.8041, 0.3666], ["C", "4c", 0.0959, 0.4016, 0.769], ["C", "4c", 0.1246, 0.7957, 0.1572], ["C", "4c", 0.1278, 0.7318, 0.2815], ["C", "4c", 0.1492, 0.3858, 0.3093], ["C", "4c", 0.1619, 0.3308, 0.8032], ["C", "4c", 0.1905, 0.945, 0.6862], ["C", "4c", 0.1819, 0.5838, 0.3256], ["C", "4c", 0.2013, 0.2375, 0.3633], ["C", "4c", 0.2231, 0.7483, 0.6971], ["C", "4c", 0.2443, 0.0885, 0.74], ["H", "4c", 0.0113, 0.4274, 0.153], ["H", "4c", 0.0166, 0.1071, 0.8235], ["H", "4c", -0.0132, 0.9939, 0.396], ["H", "4c", 0.0316, 0.6409, 0.8118], ["H", "4c", 0.0622, 0.5111, 0.9454], ["H", "4c", 0.0723, 0.9791, 0.0227], ["H", "4c", 0.0787, 0.7544, 0.4634], ["H", "4c", 0.0954, 0.3801, 0.3541], ["H", "4c", 0.1381, 0.9541, 0.7357], ["H", "4c", 0.1387, 0.3597, 0.2086], ["H", "4c", 0.1628, 0.7421, 0.0888], ["H", "4c", 0.179, 0.9794, 0.5871], ["H", "4c", 0.1852, 0.6476, 0.6532], ["H", "4c", 0.1776, 0.0981, 0.3496], ["H", "4c", 0.1928, 0.6054, 0.4267], ["H", "4c", 0.2075, 0.2603, 0.4652], ["H", "4c", 0.2284, 0.7085, 0.7969], ["H", "4c", 0.2527, 0.0645, 0.8412], ["O", "4c", 0.2137, 0.2768, 0.7243], ["Cl", "4c", 0.0715, 0.3905, 0.6096], ["Cl", "4c", 0.1876, 0.3294, 0.9643]], "relaxed_in": "r²SCAN+rVV10", "before_relaxation": {"source": "a measured one from the Crystallography Open Database", "space_group": "C2", "cell": {"a": 18.507, "b": 7.374, "c": 10.893, "beta": 90.55}, "sites": [["C", "4c", 0.0314, 0, 0.204], ["C", "4c", 0.0364, 0.9476, 0.323], ["C", "4c", 0.0395, 0.5009, 0.8391], ["C", "4c", 0.0771, 0.925, 0.1197], ["C", "4c", 0.0872, 0.8225, 0.3605], ["C", "4c", 0.0948, 0.4109, 0.7635], ["C", "4c", 0.1283, 0.7975, 0.1558], ["C", "4c", 0.1342, 0.7449, 0.2771], ["C", "4c", 0.1569, 0.4106, 0.3049], ["C", "4c", 0.1584, 0.3484, 0.7986], ["C", "4c", 0.1873, 0.9725, 0.6897], ["C", "4c", 0.1878, 0.6035, 0.3204], ["C", "4c", 0.2082, 0.2672, 0.3547], ["C", "4c", 0.2179, 0.783, 0.7033], ["C", "4c", 0.2399, 0.1115, 0.7417], ["H", "4c", 0.0006, 0.422, 0.151], ["H", "4c", 0.0035, 0.0876, 0.8208], ["H", "4c", 0.0045, 0.9981, 0.3815], ["H", "4c", 0.024, 0.6092, 0.7997], ["H", "4c", 0.0596, 0.5294, 0.9174], ["H", "4c", 0.0738, 0.9607, 0.0361], ["H", "4c", 0.0901, 0.7888, 0.4445], ["H", "4c", 0.1126, 0.4029, 0.3476], ["H", "4c", 0.1429, 0.9801, 0.7327], ["H", "4c", 0.1486, 0.3884, 0.22], ["H", "4c", 0.1595, 0.746, 0.0965], ["H", "4c", 0.1789, 0.9973, 0.6052], ["H", "4c", 0.1859, 0.6995, 0.6646], ["H", "4c", 0.1889, 0.1506, 0.3374], ["H", "4c", 0.196, 0.6227, 0.4057], ["H", "4c", 0.2131, 0.2822, 0.441], ["H", "4c", 0.222, 0.7547, 0.7882], ["H", "4c", 0.2465, 0.0899, 0.8271], ["O", "4c", 0.2113, 0.2942, 0.724], ["Cl", "4c", 0.0737, 0.3968, 0.6089], ["Cl", "4c", 0.1816, 0.3555, 0.9545]]}}, "measured": ["Measured at 293 K: a = 18.507 Å, b = 7.374 Å, c = 10.893 Å and β = 90.55° (Darses et al., Organic letters, 2008; COD 1504884). The relaxed volume is 7.8% smaller. In the measured cell, the relaxed fractional coordinates put every atom but H within 0.22 Å of its measured place, and every H within 0.40 Å. A measured place of H is often rough, above all where it was found with X-rays, which hardly see H and put it too near the atom that it is bonded to."], "notes_on_the_results": {"notes": ["DFT reaches this structure both by itself and after a learned potential has taken the relaxation's first steps. No distortion of lower symmetry was looked for, except any that an order of spins or orbitals brings, so the crystal may be unstable against one.", "Its volume ends 8% smaller than in the measured structure from which it began. The calculation leaves out thermal and zero-point expansion.", "The strongest bonds, judged by their lengths, form separate C₁₅H₁₈OCl₂ groups, and the shortest contact between those is H–H at 2.25 Å. Between atoms other than H it is C–C at 3.38 Å.", "No moments survive from a start with parallel spins.", "The band gap is indirect, from the zone-boundary point k = (0, 0, 0.5) to a point near k = (0, 0.4, 0). The least direct gap lies at Γ. Here k is in the reciprocal axes of the conventional cell."]}, "run_times": {"relaxation_and_ground_state": ["The learned potential PET-MAD, first guess at the structure, which DFT may not use (72 atoms): 70 s on 4 vCPUs (AMD EPYC).", "r²SCAN+rVV10 single point, 2 runs (72 atoms, 18 k-points, spin-polarised): 23 to 29 s each on 16 vCPUs (AMD EPYC).", "r²SCAN+rVV10 relaxation, 4 runs (72 atoms): from 18 s (12 k-points, 5 steps) to 51 s (18 k-points, 13 steps) on 16 vCPUs (AMD EPYC), summing to 2.2 min.", "r²SCAN+rVV10 single point with band energies, 3 runs (72 atoms, 24 k-points): from 22 s (bands at 17 k-points) to 36 s (bands at 36 k-points) on 16 vCPUs (AMD EPYC), summing to 92 s.", "Together these used 78 vCPU-minutes."]}}